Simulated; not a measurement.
{"material": "Pnma Ni₂Si(001) on P6₃/mmc Pm(0001)", "family": "joints between two conductors", "design": {"substrate": "Pm", "film": "Ni2Si", "fit": 1}, "method": "One abrupt interface between two stoichiometric slabs in vacuum, at 0 K, with the film strained to the substrate. Indices are on the axes of each space group's standard setting. Each crystal was relaxed beforehand in r²SCAN+rVV10 in VASP. The learned potential PET-MAD ranked its faces and endings, and with D3 chose the arrangement, and but for magnetic metals and some other magnets set the film's thinning and inner displacements and each slab's far face, which DFT holds as they are. r²SCAN+rVV10 in our DFT code (PAW, 480 eV, dipole correction) relaxed up to 6 Å on each side of the interface, and the same atoms of each slab alone, for up to three pairs of endings. The values are those of the pair with the highest work of separation less the cost of its two cuts, which is the potential's less what the bare slabs gain in DFT.", "check_against_measurements": {"summary": "The works were compared with published values for 30 pairs. The 6 pairs of solid elements, whose values rest on estimated surface energies, were 0.27 J/m² off (root mean square), but the 24 of a metal on a carbide, nitride or boride, mostly measured as liquid drops and then raised by 28% (the median by which the solid metals' calculated surface energies exceed their liquids' measured surface tensions), were 1.3 J/m² too high on average, and their differences hardly beat predicting none (1.15 against 1.26 J/m²). The work functions of 41 faces, nearly all of elements, were 0.31 eV off, and 0.11 eV too low on average. Works between other compounds, and the distance, are unchecked. About a fifth of the library was added after this comparison: most of its magnets, ordered alloys and semimetals, every crystal of over 24 atoms, and those with Pr, Nd or a noble gas.", "properties": {"work of separation": {"bar": "missed, with an error in a change of 1.18 J/m², against a bar of 0.45 and 1.44 for predicting no change", "least_change_taken_as_resolved": "1.45 J/m²"}, "contact potential": {"bar": "missed, with an error in a change of 0.41 eV, against a bar of 0.30 and 0.82 for predicting no change", "least_change_taken_as_resolved": "0.45 eV"}}}, "warnings": ["The 4f electrons of Pm are held in the core, as for a trivalent atom, by pslibrary's PAW files with an added f projector that was set by agreement with VASP.", "Nothing tests how far the two crystals would react in time, or whether this interface could be grown. Other faces, endings or oxygen contents can give very different values."], "caution": "Some of these results are doubtful; see the notes after them.", "substrate": {"formula": "Pm", "space_group": "P6_3/mmc", "lattice_lengths_A": [3.66, 3.66, 11.747], "face": "(0001)", "cells_in_the_ending": 1, "outer_planes_before_relaxing": "Pm, Pm at 2.9 Å", "bare_work_function_eV": 3.35}, "film": {"formula": "Ni2Si", "space_group": "Pnma", "lattice_lengths_A": [4.913, 3.698, 6.996], "face": "(001)", "cells_in_the_ending": 1, "outer_planes_before_relaxing": "Ni, Si at 0.6 Å, Ni at 1.0 Å, Ni at 1.9 Å", "on_the_relaxed_bare_face": "each element's outermost atom lies at a depth of 0.0 Å for Ni and 0.5 Å for Si", "note": "The lattice lengths are the unstrained crystal's, and the bare levels the strained film's.", "bare_work_function_eV": 4.73}, "fit": "4 cells of Ni₂Si(001) on 6 of Pm(0001), with [010] along [11-20], in 69.6 Å² and 120 atoms; the film is strained by −1.0% and −3.2% in the plane and +1.9% along its normal", "values": {"work_of_separation_J_per_m2": 3.48, "shortest_distance_across_A": 2.59, "contact_potential_eV": 1.37}, "standard_errors": {"work_of_separation_J_per_m2": 0.09, "contact_potential_eV": 0.07, "shortest_distance_across_A": 0.03}, "definitions": {"work_of_separation_J_per_m2": "The energy to part the interface into two relaxed slabs, with the film still strained.", "shortest_distance_across_A": "The shortest distance between an atom of the substrate and one of the film.", "contact_potential_eV": "The film's work function less the substrate's, on the bare faces that join.", "standard_errors": "Rough allowances for tied endings, a field in a slab, charge in r²SCAN's bands or a semimetal's gap on the k-mesh. They aren't statistical, and leave out the method's own error."}, "search": ["the learned potential PET-MAD, with D3's dispersion, relaxed 48 placings of 3 pairs of endings, and has a work of separation of 3.46 J/m² for this one", "Pm ends, before relaxing and in one cell of its face, in Pm, Pm at 2.9 Å", "Ni₂Si ends, before relaxing and in one cell of its face, in Ni, Si at 0.6 Å, Ni at 1.0 Å, Ni at 1.9 Å", "the potential has no spin, and was given La in place of Pm"], "other_endings": ["in the same DFT with Ni₂Si ending in Ni, Si at 0.4 Å, Ni at 1.0 Å, Ni at 1.6 Å, which ranks 0.11 J/m² behind: contact potential +1.23 eV and work of separation 3.29 J/m², with a bare work function of 4.58 eV for Ni₂Si and Ni–Pm nearest across (its joined cell's furthest atom, of Pm, moved 2.74 Å; less sure, for a rearranged joined cell)", "in the same DFT with Ni₂Si ending in Si, Ni at 0.4 Å, Ni at 1.2 Å, Si at 1.6 Å, which ranks 0.24 J/m² behind: contact potential +1.70 eV and work of separation 3.26 J/m², with a bare work function of 5.05 eV for Ni₂Si and Ni–Pm nearest across (its joined cell's furthest atom, of Pm, moved 0.99 Å)", "another pair of endings ties with the first, in this ranking or in the potential's alone, so its values could have come first"], "bonding": "shortest distance across 2.59 Å (Ni–Pm, the film's atom first); contacts within 1.17 times their covalent radii and 0.7 Å of both atoms' shortest: Ni–Pm 34.5 per nm² at 2.59–3.44 Å, Si–Pm 14.4 per nm² at 2.98–3.17 Å", "structure": {"cell_A": [[3.66, 0.0, 0.0], [0.0, 19.02, 0.0], [0.0, 0.0, 38.4]], "symbols": "Pm Pm Pm Pm Pm Pm Pm Pm Pm Pm Pm Pm Pm Pm Pm Pm Pm Pm Pm Pm Pm Pm Pm Pm Ni Si Ni Ni Si Ni Ni Si Ni Ni Si Ni Ni Si Ni Ni Si Ni Ni Si Ni Ni Si Ni Ni Si Ni Ni Si Ni Ni Si Ni Ni Si Ni Ni Si Ni Ni Si Ni Ni Si Ni Ni Si Ni Ni Si Ni Ni Si Ni Ni Si Ni Ni Si Ni Ni Si Ni Ni Si Ni Ni Si Ni Ni Si Ni Ni Si Ni Ni Si Ni Ni Si Ni Ni Si Ni Ni Si Ni Ni Si Ni Ni Si Ni Ni Si Ni", "substrate_atoms": 24, "positions_from_the_learned_potential_A": [[0.02, 2.11, 7.11], [0.02, 19.01, 9.97], [2.32, 1.16, 13.29], [0.88, 18.35, 16.34], [1.85, 5.28, 7.11], [1.85, 3.16, 9.97], [0.13, 4.07, 13.03], [0.91, 3.42, 16.33], [0.02, 8.45, 7.11], [0.02, 6.33, 9.97], [1.51, 7.6, 12.84], [2.74, 6.31, 15.45], [1.85, 11.62, 7.11], [1.85, 9.5, 9.97], [3.04, 10.69, 13.28], [0.79, 8.84, 16.33], [0.02, 14.79, 7.11], [0.02, 12.67, 9.97], [1.61, 13.59, 13.02], [0.77, 12.93, 16.33], [1.85, 17.96, 7.11], [1.85, 15.84, 9.97], [0.24, 17.1, 12.84], [2.59, 15.84, 15.45], [0.83, 3.86, 31.29], [2.66, 7.46, 30.75], [2.66, 5.18, 30.35], [0.83, 6.73, 29.56], [0.83, 4.5, 29.13], [2.66, 8.06, 28.4], [2.66, 5.69, 27.89], [0.83, 6.87, 27.21], [0.83, 4.38, 26.81], [2.66, 7.52, 25.97], [2.66, 5.04, 25.59], [0.83, 6.2, 24.89], [0.83, 3.82, 24.33], [2.66, 7.42, 23.63], [2.66, 5.15, 23.25], [0.83, 6.76, 22.39], [0.83, 4.51, 22.0], [2.66, 8.06, 21.27], [2.67, 5.68, 20.76], [0.84, 6.83, 20.03], [0.85, 4.36, 19.63], [2.66, 7.56, 18.72], [2.69, 5.05, 18.37], [0.85, 6.18, 17.78], [0.83, 18.12, 31.29], [2.66, 2.71, 30.75], [2.66, 0.43, 30.35], [0.83, 1.98, 29.56], [0.83, 18.76, 29.13], [2.66, 3.31, 28.4], [2.66, 0.93, 27.89], [0.83, 2.11, 27.21], [0.83, 18.64, 26.81], [2.66, 2.77, 25.97], [2.66, 0.29, 25.59], [0.83, 1.44, 24.89], [0.83, 18.09, 24.33], [2.66, 2.66, 23.63], [2.66, 0.38, 23.29], [0.83, 1.99, 22.46], [0.83, 18.73, 22.06], [2.66, 3.33, 21.36], [2.67, 0.94, 20.87], [0.84, 2.16, 20.19], [0.84, 18.58, 19.74], [2.67, 2.8, 18.89], [2.67, 0.35, 18.61], [0.84, 1.45, 18.0], [0.83, 13.37, 31.29], [2.66, 16.97, 30.75], [2.66, 14.69, 30.35], [0.83, 16.24, 29.56], [0.83, 14.01, 29.13], [2.66, 17.57, 28.4], [2.66, 15.2, 27.89], [0.83, 16.38, 27.21], [0.83, 13.89, 26.81], [2.66, 17.03, 25.97], [2.66, 14.55, 25.59], [0.83, 15.71, 24.89], [0.83, 13.33, 24.33], [2.66, 16.93, 23.63], [2.66, 14.66, 23.25], [0.83, 16.27, 22.39], [0.83, 14.02, 22.0], [2.66, 17.57, 21.27], [2.66, 15.19, 20.76], [0.83, 16.34, 20.02], [0.82, 13.87, 19.63], [2.67, 17.06, 18.72], [2.65, 14.56, 18.37], [0.82, 15.69, 17.78], [0.83, 8.61, 31.29], [2.66, 12.22, 30.75], [2.66, 9.94, 30.35], [0.83, 11.49, 29.56], [0.83, 9.25, 29.13], [2.66, 12.82, 28.4], [2.66, 10.44, 27.89], [0.83, 11.62, 27.21], [0.83, 9.13, 26.81], [2.66, 12.28, 25.97], [2.66, 9.8, 25.59], [0.83, 10.95, 24.89], [0.83, 8.58, 24.33], [2.66, 12.17, 23.63], [2.66, 9.89, 23.28], [0.83, 11.5, 22.45], [0.83, 9.22, 22.05], [2.66, 12.84, 21.36], [2.66, 10.45, 20.87], [0.83, 11.67, 20.19], [0.83, 9.07, 19.73], [2.66, 12.31, 18.89], [2.65, 9.86, 18.61], [0.82, 10.96, 17.99]], "relaxed_positions_A": [[0.02, 2.11, 7.11], [0.02, 19.01, 9.97], [2.03, 0.88, 13.05], [0.77, 18.18, 16.33], [1.85, 5.28, 7.11], [1.85, 3.16, 9.97], [0.01, 3.97, 12.87], [0.98, 3.22, 16.29], [0.02, 8.45, 7.11], [0.02, 6.33, 9.97], [1.65, 7.29, 12.78], [2.88, 6.01, 15.5], [1.85, 11.62, 7.11], [1.85, 9.5, 9.97], [3.49, 10.39, 13.05], [0.99, 8.65, 16.34], [0.02, 14.79, 7.11], [0.02, 12.67, 9.97], [1.87, 13.48, 12.87], [0.78, 12.74, 16.28], [1.85, 17.96, 7.11], [1.85, 15.84, 9.97], [0.2, 16.79, 12.78], [2.55, 15.55, 15.5], [0.88, 3.62, 31.27], [2.71, 7.22, 30.73], [2.71, 4.94, 30.34], [0.88, 6.49, 29.54], [0.88, 4.26, 29.11], [2.71, 7.82, 28.38], [2.71, 5.45, 27.88], [0.88, 6.62, 27.19], [0.88, 4.13, 26.79], [2.71, 7.28, 25.95], [2.71, 4.8, 25.57], [0.88, 5.96, 24.87], [0.88, 3.58, 24.31], [2.71, 7.17, 23.61], [2.71, 4.92, 23.22], [0.88, 6.56, 22.37], [0.88, 4.34, 21.94], [2.72, 7.86, 21.26], [2.74, 5.48, 20.67], [0.9, 6.67, 20.0], [0.91, 4.19, 19.58], [2.74, 7.37, 18.66], [2.76, 4.8, 18.28], [0.93, 6.0, 17.74], [0.88, 17.88, 31.27], [2.71, 2.46, 30.73], [2.71, 0.19, 30.34], [0.88, 1.73, 29.54], [0.88, 18.52, 29.11], [2.71, 3.07, 28.38], [2.71, 0.69, 27.88], [0.88, 1.87, 27.19], [0.88, 18.4, 26.79], [2.71, 2.52, 25.95], [2.71, 0.04, 25.57], [0.88, 1.2, 24.87], [0.88, 17.84, 24.31], [2.71, 2.42, 23.61], [2.7, 0.14, 23.25], [0.88, 1.78, 22.43], [0.87, 18.55, 22.0], [2.71, 3.13, 21.35], [2.7, 0.74, 20.8], [0.88, 2.01, 20.17], [0.86, 18.4, 19.68], [2.71, 2.6, 18.86], [2.68, 0.14, 18.53], [0.86, 1.27, 17.99], [0.88, 13.13, 31.27], [2.71, 16.73, 30.73], [2.71, 14.45, 30.34], [0.88, 16.0, 29.54], [0.88, 13.77, 29.11], [2.71, 17.33, 28.38], [2.71, 14.96, 27.88], [0.88, 16.14, 27.19], [0.88, 13.64, 26.79], [2.71, 16.79, 25.95], [2.71, 14.31, 25.57], [0.88, 15.47, 24.87], [0.88, 13.09, 24.31], [2.71, 16.68, 23.61], [2.71, 14.43, 23.22], [0.87, 16.07, 22.37], [0.87, 13.85, 21.94], [2.7, 17.36, 21.26], [2.68, 14.99, 20.67], [0.85, 16.18, 20.0], [0.85, 13.7, 19.58], [2.67, 16.88, 18.66], [2.66, 14.32, 18.28], [0.83, 15.52, 17.74], [0.88, 8.37, 31.27], [2.71, 11.97, 30.73], [2.71, 9.7, 30.34], [0.88, 11.24, 29.54], [0.88, 9.01, 29.11], [2.71, 12.58, 28.38], [2.71, 10.2, 27.88], [0.88, 11.38, 27.19], [0.88, 8.89, 26.79], [2.71, 12.03, 25.95], [2.71, 9.55, 25.57], [0.88, 10.71, 24.87], [0.88, 8.33, 24.31], [2.71, 11.93, 23.61], [2.71, 9.65, 23.25], [0.88, 11.29, 22.43], [0.89, 9.04, 22.0], [2.7, 12.64, 21.35], [2.72, 10.25, 20.8], [0.88, 11.51, 20.16], [0.9, 8.89, 19.68], [2.7, 12.11, 18.86], [2.74, 9.65, 18.53], [0.89, 10.78, 17.98]], "largest_force_eV_per_A": 0.064}, "notes_on_the_results": {"warnings": ["The joined cell has rearranged, moving an atom of Pm in Pm by 1.2 Å, and another search could end elsewhere."]}, "run_times": ["structure search with the learned potential PET-MAD and D3 (120 atoms): 273 s on 16 vCPUs (AMD EPYC).", "r²SCAN+rVV10 relaxation of a slab in our DFT code, 7 runs (96 to 120 atoms): 271 to 3,264 s each on 16 vCPUs (Intel Xeon).", "r²SCAN+rVV10 single point of a slab in our DFT code, 6 runs (96 to 120 atoms): 158 to 766 s each on 16 vCPUs (Intel Xeon).", "r²SCAN+rVV10 relaxation of a slab in our DFT code (24 atoms): 365 s on 16 vCPUs (Intel Xeon).", "r²SCAN+rVV10 single point of a slab in our DFT code (24 atoms): 114 s on 16 vCPUs (Intel Xeon)."]}